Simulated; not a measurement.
{"formula": "U3O8(OH)2", "space_group": "P-1", "property": "electronic permittivity and Born charges", "method": {"name": "HSE06 perturbation theory, with the ions held, on the structure from r²SCAN", "program": "dft", "known_error": "In our tests of HSE06 on 19 crystals without moments, the electronic permittivity was typically 2% from the measured one, and at worst 35% too low, but no tested crystal was molecular or hydrogen-bonded or had Pa or a heavier actinide."}, "notes": ["The indices and the reflectance, at normal incidence, hold well below the gap and above the vibrations, and the polarisability is by Clausius and Mossotti's relation. A single permittivity is a mean over directions, and the single index and the reflectance follow from the mean electronic permittivity. The principal indices are listed lowest first, and the birefringence is their spread.", "Tensors have x along a and y in the plane of a and b, and a Born tensor is that of the atom at its site's listed position, with a row for each direction of the field. An element's sites are numbered in the structure's order.", "The structure's stability wasn't tested in HSE06.", "The values leave out spin–orbit coupling.", "The remaining notes are on the crystal's structure and ground state.", "Where empty 5f levels set the gap, that in r²SCAN can be far narrower than a hybrid functional's, and we haven't tested it against measurement.", "With spin–orbit coupling a gap in r²SCAN is usually too narrow, so it needn't be nearer the real one than the gap without."], "caution": "The crystal's structure or ground state is in some doubt; see the notes after the results.", "values": {"electronic_permittivity": 3.57, "refractive_index": 1.89, "principal_refractive_indices": [1.829, 1.869, 1.967], "birefringence": 0.138, "reflectance_below_the_gap": 0.095, "electronic_polarisability_Å3_per_formula_unit": 23.8, "electronic_permittivity_tensor": [[3.68, -0.19, 0.13], [-0.19, 3.46, -0.08], [0.13, -0.08, 3.57]], "born_charges_e": [{"site": "U1", "mean": 6.11, "tensor": [[6.73, -1.07, 0.95], [-1.56, 6.62, -1.45], [0.29, -0.31, 4.97]]}, {"site": "U2", "mean": 5.92, "tensor": [[6.19, 0.29, 0.03], [0.42, 5.11, 0.01], [0.29, -0.46, 6.46]]}, {"site": "O1", "mean": -1.74, "tensor": [[-1.81, 0.68, -1.29], [0.78, -1.36, 0.61], [-1.04, 0.37, -2.05]]}, {"site": "O2", "mean": -1.36, "tensor": [[-2.2, -0.83, 0.61], [-0.58, -0.91, 0.23], [0.6, 0.35, -0.96]]}, {"site": "O3", "mean": -2.58, "tensor": [[-1.88, 1.53, -0.3], [1.58, -3.72, -1.02], [-0.21, -0.84, -2.15]]}, {"site": "O4", "mean": -1.86, "tensor": [[-1.54, 0.47, -0.61], [0.33, -1.06, -0.09], [-0.76, -0.17, -2.98]]}, {"site": "O5", "mean": -2.08, "tensor": [[-3.16, -1.64, 1.3], [-1.78, -1.82, 0.95], [1.23, 0.85, -1.24]]}, {"site": "H", "mean": 0.64, "tensor": [[1.03, 0.03, -0.2], [0.02, 0.45, 0.04], [-0.26, 0.06, 0.45]]}]}, "structure": {"cell": {"a": 5.53, "b": 5.856, "c": 7.463, "alpha": 74.6, "beta": 72.29, "gamma": 73.58}, "sites": [["U", "1a", 0, 0, 0], ["U", "2i", 0.4487, 0.5616, 0.249], ["O", "2i", 0.0994, 0.9324, 0.2277], ["O", "2i", 0.2124, 0.3776, 0.3385], ["O", "2i", 0.3033, 0.6879, 0.9585], ["O", "2i", 0.3048, 0.6795, 0.5474], ["O", "2i", 0.3084, 0.2427, 0.851], ["H", "2i", 0.116, 0.7024, 0.5918]], "relaxed_in": "r²SCAN", "starting_structure": "a calculated one from the Materials Project"}, "ground_state": {"method": "r²SCAN", "program": "dft", "energy_above_hull_meV_per_atom": 0, "magnetic_order": "none"}, "notes_on_the_results": {"notes": ["The remaining notes are on the crystal's structure and ground state.", "Only estimates put some other structures of this formula higher, so one may still be lower. They rest on stored DFT results in the DFT code's r²SCAN+rVV10, shifted by a fit to the scale of the DFT code's r²SCAN. Only the shift depends on structures that a learned potential relaxed."]}, "run_times": {"this_property": ["HSE06 single point (15 atoms, 24 k-points): 75 s on 16 vCPUs (AMD EPYC).", "HSE06 DFPT permittivity and Born charges with their ground state (15 atoms, 24 k-points): 6.5 min on 16 vCPUs (AMD EPYC).", "Together these used 2.1 vCPU-hours."]}}